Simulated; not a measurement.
{"formula": "TlLa(CO3)2", "space_group": "C2/c", "property": "refractive index and optical absorption", "method": {"name": "r²SCAN by independent particles, moved to HSE06's gap, without excitons, local fields, phonons or spin–orbit coupling", "program": "dft", "known_error": "In our tests on 54 crystals with direct gaps over 1.2 eV, it missed the refractive index measured below the gap by 3% on average, while Abbe numbers were about a quarter too high, and absorption near the edge was often only half the measured."}, "notes": ["The onsets share the error of HSE06's gap. In our tests on 56 compounds of Tl, Pb or Bi, HSE06 without spin–orbit coupling missed the measured gap by 0.5 eV on average, and was usually too wide.", "Coordinates of k are in the reciprocal axes of the conventional cell.", "The remaining notes are on the crystal's structure and ground state.", "The gap in r²SCAN is typically 20 to 30% too narrow, by our tests.", "With spin–orbit coupling a gap in r²SCAN is usually too narrow, so it needn't be nearer the real one than the gap without."], "caution": "Some of these results are doubtful; see the notes after them.", "values": {"refractive_index_at_long_wavelengths": 1.78, "electronic_permittivity": 3.18, "refractive_index_at_589_nm": 1.81, "refractive_index_at_589_nm_by_polarisation": {"at 22° from c": 1.72, "along b": 1.84, "at 45° from a": 1.87}, "birefringence_at_long_wavelengths": 0.137, "birefringence_at_589_nm": 0.146, "abbe_number": 41, "onset_of_direct_absorption_at_1_per_μm_eV": 5.94, "onset_above_band_gap_eV": 0.21, "onset_of_direct_absorption_at_10_per_μm_eV": 6.22, "direct_absorption_at_589_nm_per_μm": 0, "efficiency_of_an_ideal_solar_cell_0.5_μm_thick_by_direct_absorption_percent": 0.0}, "structure": {"cell": {"a": 9.034, "b": 9.838, "c": 7.263, "beta": 112.28}, "sites": [["Tl", "4e", 0, 0.1188, 0.25], ["La", "4e", 0, 0.6073, 0.25], ["C", "8f", 0.2325, 0.385, 0.2644], ["O", "8f", 0.093, 0.3864, 0.1185], ["O", "8f", 0.171, 0.213, 0.7148], ["O", "8f", 0.2338, 0.0146, 0.6134]], "relaxed_in": "r²SCAN", "starting_structure": "a calculated one from the Alexandria database"}, "ground_state": {"method": "r²SCAN", "program": "dft", "energy_above_hull_meV_per_atom": 3, "magnetic_order": "none"}, "notes_on_the_results": {"notes": ["Every transition is moved up by 1.04 eV, which makes the least direct gap 5.93 eV, as in HSE06. The band gap in HSE06 is 5.73 eV, and without phonons nothing is absorbed between the two.", "The transition across r²SCAN's least direct gap, at the zone-boundary point k = (0.5, 0.5, 0), is weak: its Kane energy 2|p|²/m is 0.48 eV, as a mean over polarisations. The first transition at that point whose mean Kane energy is 1 eV or more lies 0.71 eV higher.", "Some polarisation reaches 1 per μm at 5.93 eV, and at 6.13 eV all of them do, a spread of 0.20 eV. The first polarisation lies at 37° from a and the last at 12° from c, 87° apart.", "Up to 13 eV, the mean ε₂, smoothed by 0.1 eV, has peaks of 5.1 at 8.1 eV, 4.7 at 8.9 eV and 2.3 at 12.1 eV.", "Local fields, which are strong in a molecule or a molecular ion, would lower the index most along its bonds, and can halve the birefringence, though they hardly changed a carbonate's. If p, d or f levels of Tl form a band edge, spin–orbit coupling mixes them, which can brighten a weak or forbidden transition, though not one that parity forbids, and can shrink the spread between polarisations. r²SCAN misplaces the f levels of La, so the transitions from or to them are unreliable.", "Spin–orbit coupling, which is left out, narrows the least direct gap by 0.27 eV, and may move the onsets by as much."]}, "run_times": {"this_property": ["HSE06 single point with band energies (20 atoms, 18 k-points, bands at 7 k-points): 21 s on 16 vCPUs (Intel Xeon).", "r²SCAN single point with independent-particle optics (20 atoms, 60 k-points, 155 bands, k·p interpolation between the k-points): 2.3 min on 4 vCPUs (Intel Xeon).", "r²SCAN single point with independent-particle optics (20 atoms, 60 k-points, 1 k-point for the optics, 64 empty bands): 46 s on 4 vCPUs (Intel Xeon).", "Together these used 18 vCPU-minutes."]}}